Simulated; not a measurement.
{"step": "SiClCH2CHCH2* → SiCH2CHCH2* + Cl*", "face": "CoSi₂(111)", "about": "Part of a network of reactions for the thermal atomic layer deposition of CoSi2 on itself. The slab was cut from the crystal at rev-vdW-DF2's lattice (a = 5.349 Å), and is 10.7 Å thick, with its lowest 50% of atoms held and Si outermost. In rev-vdW-DF2 it had the lowest surface energy of 18 endings of 9 low-index faces that aren't polar, each in its smallest cell, at chemical potentials midway between those of the film's equilibria with its two neighbouring solids. In rev-vdW-DF2's tests of this slab with Cl, CO and an adatom, a finer k-mesh than the energies' moved an energy of adsorption by up to 0.02 eV (1.6%), a wider cell (where the site was the same) by 0.01 eV (1.2%), and more held layers by 0.09 eV (7.5%), where the percentages are of those energies' mean size.", "method": "Plane-wave PAW DFT in our DFT code. rev-vdW-DF2 made the structures and vibrations, from starts that learned potentials proposed, and r²SCAN+rVV10, optB88-vdW and RPBE are single points on those structures. optB88-vdW is close kin to rev-vdW-DF2, so their agreement shows little, and RPBE has no dispersion, so it binds large fragments too weakly. A star marks what is adsorbed. Each fragment is alone in its cell on a clean face, where a film that grows is crowded and rough. Energies are electronic, with no zero-point energy unless they say so. The slab is Co36Si72, with its lowest 54 atoms held, in a cell of 1.12 nm² by 27.5 Å, with a dipole correction. Its k-mesh is 2×2 shifted for structures and 3×3 shifted for energies, which are extrapolated from a Gaussian smearing of 0.2 eV. Each energy had a search for lower electronic states. rev-vdW-DF2's also tested for a magnet, and the other methods have spin only where it found one. Wavenumbers are with the slab held still, so by the reduced mass the stretch of a bond to one of its atoms is too low, by up to about half where that atom is much the lighter. Reactants and products are each at their lowest found, and apart, from runs that aren't among those timed here. Atoms count as bonded within 1.22 times the sum of their covalent radii plus 0.1 Å, and hollows of different stacking aren't told apart.", "search": "The learned potential PET-MAD began 18 scans and 40 guesses with the bonds half made, and refined the lowest, which it also tried at 24 other places. Another learned potential climbed from 32 copies of the lowest tops. DFT tried 4 of the lowest paths, and a lower one may exist. Moves between sites and conformers are taken to be faster than the step. One calculator jumped between all these structures, which is the likely cause of any warning on its trajectory's energy.", "known_errors": ["Against 15 barriers of small molecules on Ru, Rh, Ir and NiAl, derived from measurements (three are those of functionals that match molecular beams, one of them RPBE), the mean absolute error was 0.41 eV (46% of the mean size) in rev-vdW-DF2, 0.50 (55%) in r²SCAN+rVV10, 0.35 (39%) in optB88-vdW and 0.16 (18%) in RPBE. On average rev-vdW-DF2 put the 7 from the gas 0.56 eV (77%) too low, the 5 splittings on the surface 0.29 eV (31%) too low and the 3 recombinations 0.28 eV (22%) too high. In rev-vdW-DF2, 29 differences between them of over 0.2 eV (0.87 on average) were 58% off, and 86% had the right sign. So rev-vdW-DF2 missed our pass mark (0.2 eV and 25%, with differences under 50% off and 85% right in sign). RPBE met it. Trends between faces are barely tested. No measured case had a halogen, a precursor or a large ligand, or was on Mo or a silicide.", "A random 162 steps were searched again on PET-MAD alone, about three times as hard and from another seed. In rev-vdW-DF2 its top was over 0.1 eV lower (about 14% of a typical barrier) in 24, and that much higher in 11. Only 10 of the lower ones were converged saddles that lead to the products, and those were at most 0.5 eV lower.", "As a test of the program alone, VASP made r²SCAN+rVV10 single points on the same structures for 1099 steps of smaller fragments without spin. Its barriers differed from our DFT code's by a mean 0.004 eV (0.6% of their mean size), and by at most 0.03."], "outcome": "The top is a saddle that was converged on DFT's forces, with a negative curvature along its mode. DFT relaxations from its two sides gave the structures before and after it. Those could stop at 0.05 eV/Å, so either may be a shelf and no true minimum.", "top_above_the_reactants_eV": {"rev-vdW-DF2": 0.91, "r²SCAN+rVV10": 1.11, "optB88-vdW": 0.84, "RPBE": 0.86, "range": "0.27 eV, 29% of their mean size (0.27 eV without RPBE)"}, "reaction_energy_eV": {"rev-vdW-DF2": 0.17, "r²SCAN+rVV10": 0.08, "optB88-vdW": 0.22, "RPBE": -0.17, "range": "0.39 eV, 244% of their mean size (0.14 eV without RPBE)", "signs": "differ, but only by RPBE's"}, "rates": {"about": "By transition-state theory, at kT/h over the highest in free energy of the top and the two sides, with no tunnelling, diffusion or count of equivalent paths. Where two fragments meet, a constant is per site, and is to be multiplied by both coverages. The adsorbate's atoms vibrate harmonically on a rigid slab, with imaginary modes and those under 50 cm⁻¹ raised to that, which understates the entropy of what is loosely bound.", "°C": [200, 300, 400], "forward": {"rev-vdW-DF2_zero_point_change_to_the_top_eV": 0.0, "rev-vdW-DF2_prefactor_over_the_top_at_300_°C_per_s": "1.4e+13", "log10_rate_constant_per_s": {"rev-vdW-DF2": [3.4, 5.2, 6.4], "r²SCAN+rVV10": [1.3, 3.4, 4.9], "optB88-vdW": [4.2, 5.8, 7.0], "RPBE": [4.0, 5.6, 6.8], "range": [2.9, 2.4, 2.1], "range_without_RPBE": [2.9, 2.4, 2.1]}}, "backward": {"rev-vdW-DF2_zero_point_change_to_the_top_eV": -0.02, "rev-vdW-DF2_prefactor_over_the_top_at_300_°C_per_s": "1.0e+12", "log10_rate_constant_per_s": {"rev-vdW-DF2": [4.3, 5.7, 6.6], "r²SCAN+rVV10": [1.2, 3.1, 4.4], "optB88-vdW": [5.7, 6.8, 7.5], "RPBE": [1.3, 3.2, 4.5], "range": [4.5, 3.7, 3.1], "range_without_RPBE": [4.5, 3.7, 3.1]}}}, "in_rev-vdW-DF2": {"apart": {"SiClCH2CHCH2*": "C to 1 Co and 1 Si; C to 1 Si; Si to 1 Co and 1 Si", "SiCH2CHCH2*": "Si to 3 Co and 4 Si", "Cl*": "Cl to 1 Co and 1 Si"}, "along_the_path": {"before": {"eV_against_the_top_on_the_structures_mesh": -0.71, "parting_Si9–Cl10_Å": 2.11, "bonded": "C to 1 Si; Si to 1 Co and 1 Si"}, "top": {"eV_against_the_top_on_the_structures_mesh": 0.0, "parting_Si9–Cl10_Å": 3.09, "bonded": "C to 1 Si; Si to 1 Co and 2 Si; Cl to 1 Si"}, "after": {"eV_against_the_top_on_the_structures_mesh": -0.19, "parting_Si9–Cl10_Å": 3.42, "bonded": "C to 1 Si; Si to 1 Co and 2 Si; Cl to 1 Co and 1 Si"}}, "at_the_top": {"bonds_to_the_slab_Å": {"C1–Si(s)": [2.02], "Si9–Co(s)": [2.24], "Si9–Si(s)": [2.33, 2.69], "Cl10–Si(s)": [2.2]}, "own_bonds_Å": {"C1–C4": 1.44, "C4–C6": 1.42, "C6–Si9": 2.03}, "bader_charge_e": -0.77, "bader_charges_e": {"C1": -0.47, "C4": -0.04, "C6": -0.45, "Si9": 0.63, "Cl10": -0.72}, "work_function_eV": {"clean": 5.15, "with_it": 4.49}, "d_band_centre_of_the_bonded_atoms_when_clean_eV": -1.26, "largest_move_of_a_slab_atom_Å": 0.2, "wavenumbers_cm-1": "23 69 85 109 146 164 212 244 257 269 352 446 488 733 763 872 931 982 995 999 1200 1213 1355 1414 1462 2971 2995 3026 3047 3079", "structure_Å": "C1 0.00 0.00 2.09; H2 -1.05 -0.12 2.40; H3 0.34 1.04 2.15; C4 0.91 -0.97 2.65; H5 1.98 -0.80 2.48; C6 0.51 -2.19 3.23; H7 -0.50 -2.25 3.66; H8 1.27 -2.73 3.82; Si9 0.34 -3.32 1.55; Cl10 -2.66 -3.60 2.23; Si(s) 0.06 -0.32 0.10; Co(s) 0.00 -2.55 -0.53; Si(s) -1.93 -3.70 0.16; Si(s) 2.07 -3.70 0.03"}}, "doubts": ["Some of these results are doubtful; see the notes after them."], "notes_on_the_results": {"doubts": ["On a rigid slab the saddle has no imaginary mode, so its lowest one is left out of the rates."]}, "run_times": ["a search for a fragment's poses with the learned potential PET-MAD (118 atoms): 830 s on 16 vCPUs (AMD EPYC).", "a search for a step's saddles with the learned potential PET-MAD (118 atoms): 975 s on 16 vCPUs (AMD EPYC).", "rev-vdW-DF2 search for a saddle and its ends in our DFT code, with the learned potential PET-MAD choosing the steps, 2 runs (118 atoms): 673 to 950 s each on 16 vCPUs (AMD EPYC).", "rev-vdW-DF2 relaxation of a slab in our DFT code (108 atoms): 32 s on 16 vCPUs (AMD EPYC).", "rev-vdW-DF2 single point on a slab in our DFT code, with a search for lower electronic states, 3 runs (108 to 118 atoms): 19 to 384 s each on 16 vCPUs (AMD EPYC).", "r²SCAN+rVV10 single point on a slab in our DFT code, with a search for lower electronic states, 2 runs (108 to 118 atoms): 115 to 226 s each on 16 vCPUs (AMD EPYC).", "optB88-vdW single point on a slab in our DFT code, with a search for lower electronic states, 2 runs (108 to 118 atoms): 45 to 96 s each on 16 vCPUs (AMD EPYC).", "RPBE single point on a slab in our DFT code, with a search for lower electronic states, 2 runs (108 to 118 atoms): 34 to 62 s each on 16 vCPUs (AMD EPYC).", "searches for saddles and their ends with a learned potential, and not DFT (118 atoms): 13 s on one shared H100.", "rev-vdW-DF2 force constants of an adsorbate by finite differences in our DFT code, 2 runs (118 atoms): 660 to 672 s each on 16 vCPUs (AMD EPYC)."]}